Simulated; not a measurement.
{"formula": "Sr3Pt2Au2Ge4", "space_group": "Immm", "property": "relaxed structure and formation energy", "method": {"name": "r²SCAN", "program": "dft", "known_error": "On alloys and other crystals with few anions or none in our tests, it missed measured formation enthalpies by 0.05 eV per atom and volumes by 1.5% on average. Its competing phases and elements may have used any of our builds. Put on one zero, their energies agreed within 0.13 meV per atom in nine of ten, but about one magnetic run in fifty ended in another state."}, "notes": ["A learned potential took the relaxation's first steps, and DFT finished it. No distortion of lower symmetry was looked for, except any that an order of spins or orbitals brings, so the crystal may be unstable against one.", "The values with spin–orbit coupling rest on a further run, with no atom moved. All the others leave it out.", "The hull is built from a list of measured and predicted phases of these elements, in the same method. Most of those were relaxed by a learned potential and then loosely by DFT, which in a few left the potential's cell as it was.", "In our tests the cohesive energies of 22 transition metals missed by 0.4 eV per atom on average, and a compound carries its elements' errors in proportion.", "The states at the Fermi level are averaged over about 0.1 eV.", "A label such as Sr1 counts that element's sites, in the structure's order.", "The formation energy is relative to fcc Sr (ferromagnetic in r²SCAN, unlike the real metal; the moments lower that metal by about 8 meV per Sr atom), fcc Pt, fcc Au and diamond Ge.", "Our list of phases has no other structure of this formula, so none was compared."], "structure": {"cell": {"a": 4.498, "b": 4.469, "c": 24.913}, "sites": [["Sr", "2a", 0, 0, 0], ["Sr", "4j", 0.5, 0, 0.3512], ["Pt", "4i", 0, 0, 0.2481], ["Au", "4j", 0.5, 0, 0.0991], ["Ge", "4i", 0, 0, 0.4504], ["Ge", "4j", 0.5, 0, 0.2029]], "relaxed_in": "r²SCAN", "before_relaxation": {"source": "a calculated one from the Open Quantum Materials Database", "space_group": "Immm", "cell": {"a": 4.493, "b": 4.51, "c": 25.286}, "sites": [["Sr", "2a", 0, 0, 0], ["Sr", "4j", 0.5, 0, 0.3507], ["Pt", "4i", 0, 0, 0.2495], ["Au", "4j", 0.5, 0, 0.099], ["Ge", "4i", 0, 0, 0.4509], ["Ge", "4j", 0.5, 0, 0.2025]]}}, "values": {"formation_energy_eV_per_atom": -0.785, "energy_above_hull_meV_per_atom": 15, "cohesive_energy_eV_per_atom": 4.34, "band_gap_eV": 0.0, "states_at_fermi_level_per_eV_per_atom": 0.46, "unenhanced_sommerfeld_coefficient_mJ_per_K2_per_mol_of_atoms": 1.1, "density_g_per_cm3": 8.87, "volume_Å3_per_atom": 22.76, "magnetic_order": "none", "formation_energy_with_spin_orbit_eV_per_atom": -0.781, "band_gap_with_spin_orbit_eV": 0.0, "states_at_fermi_level_with_spin_orbit_per_eV_per_atom": 0.46, "dimensions_of_bonding": 3, "is_polar": false, "nearest_neighbours_Å": {"Ge–Ge": 2.47, "Pt–Ge": 2.51, "Au–Ge": 2.55, "Sr–Pt": 3.33, "Sr–Au": 3.34}, "neighbours": {"Sr1": "4 Au at 3.34 Å and 8 Ge at 3.40 Å", "Sr2": "4 Pt (2 at 3.33 and 2 at 3.41 Å), 6 Ge (2 at 3.34 and 4 at 3.44 Å) and 4 Au at 3.40 Å [1 more Ge at 3.69 Å]", "Pt": "4 Ge (2 at 2.51 and 2 at 2.55 Å), 4 Pt at 3.17 Å and 4 Sr (2 at 3.33 and 2 at 3.41 Å)", "Au": "3 Ge (2 at 2.55 and 1 at 2.59 Å) and 6 Sr (2 at 3.34 and 4 at 3.40 Å)", "Ge1": "1 Ge at 2.47 Å, 2 Au at 2.55 Å and 6 Sr (2 at 3.34 and 4 at 3.40 Å)", "Ge2": "4 Pt (2 at 2.51 and 2 at 2.55 Å), 1 Au at 2.59 Å and 4 Sr at 3.44 Å [1 more Sr at 3.69 Å]"}, "lowest_mixture_of_other_formulas": [{"formula": "SrAuGe", "space_group": "Imm2", "share_of_atoms": 0.545, "formation_energy_eV_per_atom": -0.752, "structure_is_from": "our own calculations"}, {"formula": "SrPt2Ge2", "space_group": "P2_1/c", "share_of_atoms": 0.455, "formation_energy_eV_per_atom": -0.858, "structure_is_by_analogy": true}], "energy_above_that_mixture_meV_per_atom": 15}, "notes_on_the_results": {"notes": ["No lower state came from starting with parallel or opposed spins."]}, "run_times": {"relaxation_and_ground_state": ["The learned potential PET-MAD, first guess at the structure, which DFT may not use (11 atoms): 13 s on 4 vCPUs (AMD EPYC).", "r²SCAN single point, 8 runs (11 atoms): from 10 s (128 k-points, light settings) to 34 s (128 k-points, spin-polarised, light settings) on 4 vCPUs (AMD EPYC), summing to 2.6 min.", "r²SCAN single point, 5 runs: from 10 s (11 atoms, 432 k-points) to 31 s (22 atoms, 120 k-points, spin-polarised, light settings) on 16 vCPUs (AMD EPYC), summing to 1.9 min.", "r²SCAN relaxation (11 atoms, 144 k-points, 6 steps): 14 s on 16 vCPUs (AMD EPYC).", "r²SCAN single point with band energies (11 atoms, 200 k-points, bands at 171 k-points): 19 s on 16 vCPUs (AMD EPYC).", "r²SCAN single point with density of states (11 atoms, 147 k-points, 1,176-point k-mesh for the density of states): 15 s on 16 vCPUs (AMD EPYC).", "r²SCAN+SOC single point with density of states (11 atoms, 147 k-points, 1,176-point k-mesh for the density of states): 56 s on 16 vCPUs (AMD EPYC).", "Together these used 70 vCPU-minutes."]}}